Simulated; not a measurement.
{"property": "capture of carriers at a defect's level", "host": "β-Ga₂O₃", "formula": "Ga2O3", "space_group": "C2/m", "defect": "Zr on a site of Ga next to an interstitial O", "symbol": "Zr_Ga–O_i", "level": "(+1/0)", "lies_on": "site 2 of Ga's 2 kinds (6 O at a mean 2.00 Å in the crystal)", "series": ["Capture at the levels of Zr_Ga–O_i in β-Ga₂O₃", "Capture at the (+1/0) level of Zr_Ga in β-Ga₂O₃, alone and with a neighbouring defect", "Capture at the (+1/0) level of O_i in β-Ga₂O₃, alone and with a neighbouring defect"], "method": "Every value is calculated by DFT, and not measured, in our plane-wave PAW DFT code. Each is under its method's name: the screened hybrid HSE06; DD-r²SCAN, which is r²SCAN with a share of 1/ε∞ = 0.265 of unscreened exact exchange; the middle-range hybrid HISS; or plain r²SCAN, whose gap is too narrow. The cell has 170 sites, on r²SCAN's lattice, with one mean-value k-point and smooth cutoffs centred on 510 eV (HSE06 and HISS) and 540 eV (DD-r²SCAN and r²SCAN). Each charge's start came from a search of many sites, shapes and spins in r²SCAN and HSE06, on an earlier build. HSE06 relaxed those starts. To find two states that a downhill path joins, one charge's structure is then given the other charge and relaxed. Each method relaxed both states at those spins, and followed each along the line through the minima, with closed shells kept unpolarised. Lower electronic states were searched for at both minima's structures, and not at the other points. The points take a looser SCF tolerance than the default, which moved a test's energy by under 0.2 meV. Where the carrier leaves its orbital on the defect, the difference of the two curves is extended as a straight line. Levels have Kumagai and Oba's correction (Phys. Rev. B 89, 195205), and count from that method's own band edges. The ions beyond the cell are added, as a second vibration that a point charge displaces, to the relaxation energies, Huang–Rhys factors, light, barriers and cross-sections. Cross-sections follow Alkauskas, Yan and Van de Walle (Phys. Rev. B 90, 075202), on each method's anharmonic curves. All take HSE06's electron–phonon coupling with the bands within 26 meV of the edge, uncorrected for the cell's charge, and a point charge's Sommerfeld factor at HSE06's harmonic mean mass. That analysis is by our own code. There is no spin–orbit coupling, dispersion term, vibrational entropy or narrowing of the gap by vibrations.", "lab_check": {"result": "This kind missed most of the marks that were set before it was compared with measurements. Only its levels passed. The figures are HSE06's, mostly for Si, Ge and GaN, and no gate oxide or silicon nitride was checked.", "levels": "Passed in HSE06 and DD-r²SCAN, and missed in the other two. 55 of 57 were found, and missed by 0.13 eV on average (10% of the gap), and by up to 0.67. DD-r²SCAN's missed by 0.13, HISS's by 0.18 and r²SCAN's by 0.28. Differences within a host missed by 0.14 eV, which is 90% of their mean size, though those over 0.2 eV had the right sign in 93% of pairs. The only three in oxides (Ga₂O₃ and ZnO) were all about 0.4 eV too shallow (34 to 71% of their depth). HSE06's gaps of GaN and AlN are 8% too narrow, and the other hybrids' 5 to 16% too wide. Oxides' gaps may be further off.", "relaxation_energies": "Missed. 20 were too large by 0.17 eV on average (53% of the measured mean), as an offset and not a factor, and the other hybrids' were larger still. In GaN about 0.07 eV of that comes from how the measured ones are defined. Changes within a host were good to 28%, and those over 0.1 eV had the right sign in 96% of pairs. Ten phonon energies were 37% too low, largely as they leave out the ions beyond the cell.", "light": "Missed. All 16 energies were too low, by 0.45 eV on average (17%; DD-r²SCAN's missed by 12% and HISS's by 11%) and by up to 1.3 in ZnO, though changes over 0.2 eV within a host all had the right sign. Ten widths in GaN were within 11% on average, but their order was unreliable.", "cross_sections": "Missed badly. 30 of 44 got a value. The 16 that release under three times their relaxation energy were off by a median factor of 10, and by up to 10⁵. The other 14 were off by a median factor of about 6,000, and by up to 10¹⁰ or more, nearly all too low, as were all 7 at attractive centres.", "barriers": "Missed. The cross-sections' own had a value for only 11, which missed by 0.02 eV on average, or as much as their size. Of the 16 classical barriers on the curves, 8 were under 0.1 eV, and the rest were 0.12 to 2.3 eV. So a high barrier or a small cross-section here doesn't show that the real capture is slow."}, "known_error": "A random sample, of 69 levels of 25 defects, was repeated in HSE06 in a cell about twice as large, at one k-point. In gaps over 2 eV the levels moved by 0.3% of the gap on average, the relaxation energies by 1.5% of their mean and the barriers by 5% of theirs. In narrower gaps those were 1.3%, 7% and 27%, the last mostly in a few cases. Cross-sections typically moved under twofold, but at worst by over 10⁵ (in Ge). By the later, fuller set of those repeats, about one in nine distances between the minima, and one in seven Huang–Rhys factors, moved by 10% or more. Searching 26 crossings in all coordinates changed their barriers by about 20% of their mean, and lowered 5 by over 0.1 eV. In a small cell, VASP's HSE06 repeated 172 sums of the two relaxation energies to 0.3% of their mean in the wider gaps, and to 0.5% in the narrower. In one more it ended in another electronic state, and was 55% higher. A barrier that rests on an extended curve is rough. Searching 61 defects again, with three times the random moves, found a lower state at 7 of their 183 stable charges (4%).", "definitions": "Q is the mass-weighted distance along the straight line from the higher charge's minimum (x = 0) to the lower's (x = 1). A charge's relaxation energy is its energy at the other's structure above its own minimum. Its phonon energy is from the cell's curvature along Q about that minimum, and its Huang–Rhys factor counts the phonons in its relaxation. A barrier on the curves is the least classical energy at which the two states meet, with the carrier at its band's edge. Tunnelling or a crossing off the line can make a real activation energy far lower, and a repulsive centre's field adds to it. Marcus's is (released − λ)²/4λ, for the mean relaxation energy λ, where the two are within twofold. A capture is inverted if it releases more than the final charge's relaxation energy. Light's energies are vertical ones, between the level and that band's edge. They're given where they lie in the gap and both charges keep the carrier on the defect, and don't show that it glows. A width is at half height, for a Gaussian. It takes one vibration along the line for all those in the cell, and so is narrower than they would give wherever soft and stiff ones both take part. A cross-section is for direct capture by many phonons alone, into one final structure, and is the coefficient over √(3kT/m), with the density-of-states mass. It leaves out capture through excited or hydrogen-like states, other vibrations, Auger capture and light, so a real one can be far larger. The carrier is taken to be in its band, though many oxides trap holes by themselves. A host's atom between the sites, with an empty site beside it, has sometimes just swung aside by about 1 Å, with its bonds whole. A small v is a vacancy.", "notes_with_values_in_HSE06_unless_they_name_another_method": ["In this host HSE06 traps a hole with no defect, about 0.24 eV from its band's edge. So a defect binds one only by as much as its level is deeper than that.", "Some of these results are doubtful; see the notes after them."], "band_gap_eV": {"HSE06": 4.21, "DD-r²SCAN": 5.54, "HISS": 5.39, "r²SCAN": 3.02}, "level_above_valence_band_eV": {"HSE06": 2.63, "DD-r²SCAN": 3.2, "HISS": 3.31, "r²SCAN": 1.57}, "distance_between_the_minima_u½Å": {"HSE06": 3.82, "DD-r²SCAN": 3.79, "HISS": 3.9, "r²SCAN": 3.88}, "longest_move_of_an_atom_Å": {"HSE06": 0.41, "DD-r²SCAN": 0.45, "HISS": 0.48, "r²SCAN": 0.36}, "part_of_each_relaxation_energy_from_ions_beyond_the_cell_eV": 0.3, "states": [{"charge": 1, "net_spin_μB": 0, "structure_in_HSE06": "One Zr lies on a 6-fold site of Ga, with 7 O at 2.03 to 2.20 Å. One O lies 0.91 Å from a 3-fold site of O, with 1 O at 1.47 Å, 1 Ga at 2.04 Å and 1 Zr at 2.12 Å. Those two atoms are 2.12 Å apart.", "relaxation_energy_eV": {"HSE06": 2.39, "DD-r²SCAN": 2.61, "HISS": 2.89, "r²SCAN": 1.75}, "phonon_energy_meV": {"HSE06": 54, "DD-r²SCAN": 57, "HISS": 59, "r²SCAN": 45}, "Huang_Rhys_factor": {"HSE06": 42.0, "DD-r²SCAN": 44.0, "HISS": 48.0, "r²SCAN": 36.0}}, {"charge": 0, "net_spin_μB": 1, "structure_in_HSE06": "One O lies between the sites, with 2 Ga at 2.00 to 2.38 Å, 2 O at 2.04 to 2.19 Å and 1 Zr at 2.08 Å. One Zr lies on a 6-fold site of Ga, with 7 O at 2.05 to 2.24 Å. Those two atoms are 2.08 Å apart.", "relaxation_is_a_rough_one_from_an_extended_curve_in": "HSE06, DD-r²SCAN, HISS and r²SCAN", "relaxation_energy_eV": {"HSE06": 3.75, "DD-r²SCAN": 4.28, "HISS": 4.6, "r²SCAN": 2.75}, "phonon_energy_meV": {"HSE06": 36, "DD-r²SCAN": 38, "HISS": 38, "r²SCAN": 34}, "Huang_Rhys_factor": {"HSE06": 99.0, "DD-r²SCAN": 110.0, "HISS": 120.0, "r²SCAN": 76.0}}], "electron_capture": {"reaction": "Zr_Ga–O_i(+1) + e⁻ → Zr_Ga–O_i(0)", "centre": "attractive", "energy_released_eV": {"HSE06": 1.57, "DD-r²SCAN": 2.34, "HISS": 2.08, "r²SCAN": 1.45}, "barrier_rests_on_an_extended_curve_in": "DD-r²SCAN and r²SCAN", "barrier_on_the_curves_eV": {"r²SCAN": "0.0 to 0.2, by where the extension begins"}, "Marcus's_barrier_eV": {"HSE06": 0.18, "DD-r²SCAN": 0.09, "HISS": 0.19, "r²SCAN": 0.07}, "absorbed_light_that_frees_the_carrier_eV": {"HSE06": 3.97, "DD-r²SCAN": 4.94, "HISS": 4.97}, "doubts_on_the_cross_section": "An attractive centre often captures much faster through its hydrogen-like states.", "direct_multiphonon_cross_section_at_300_K_cm²": {"HSE06": 8e-21, "DD-r²SCAN": 9.6e-19, "HISS": 1.5e-20}, "its_range_among_the_hybrids_in_decades": 2.1, "in_HSE06": {"coupling_eV_per_u½Å": 0.0042, "coupling_taken_at": "Zr_Ga–O_i(0)", "Sommerfeld_factor_at_300_K": 7.7, "coefficient_at_300_K_cm³_per_s": 1.8e-13, "cross_section_cm²": {"150 K": 1.1e-22, "450 K": 1.1e-19}, "its_activation_energy_near_300_K_eV": 0.19}}, "hole_capture": {"reaction": "Zr_Ga–O_i(0) + h⁺ → Zr_Ga–O_i(+1)", "centre": "neutral", "energy_released_eV": {"HSE06": 2.63, "DD-r²SCAN": 3.2, "HISS": 3.31, "r²SCAN": 1.57}, "barrier_on_the_curves_eV": {"HSE06": 0.01, "DD-r²SCAN": 0.09, "HISS": 0.04, "r²SCAN": 0.01}, "Marcus's_barrier_eV": {"HSE06": 0.02, "DD-r²SCAN": 0.0, "HISS": 0.01, "r²SCAN": 0.05}, "emitted_light_eV": {"HSE06": 0.24, "DD-r²SCAN": 0.6, "HISS": 0.42}, "no_cross_section": "No usable electron–phonon coupling was obtained."}, "agreement_between_methods": {"the_level_lies": {"in the gap's upper half": "HSE06, DD-r²SCAN, HISS and r²SCAN"}, "the_lower_barrier_on_the_curves_is": {"the hole's": "HSE06, DD-r²SCAN and HISS"}, "the_electron's_capture_is": {"not inverted": "HSE06, DD-r²SCAN, HISS and r²SCAN"}, "the_hole's_capture_is": {"inverted": "HSE06, DD-r²SCAN and HISS", "not inverted": "r²SCAN"}, "range_of_λ_among_the_hybrids_as_percent_of_its_mean": 20}, "atoms_in_HSE06": {"orbital_that_takes_the_carrier": "By Löwdin's projections at x = 0.5 and one k-point, which can make like atoms differ, it has 48% on O1 (mostly p), 36% on O2 (mostly p) and 7% on O8 (mostly p), and 1% on the half of the atoms that is furthest from the defect.", "bonds_and_near_distances_that_change_most_Å_from_+1_to_0": ["O2–O1 1.466 → 2.044", "Ga1–O2 2.067 → 1.914", "O6–Zr1 2.139 → 2.244", "Ga2–O2 1.944 → 1.863", "O2–Zr1 2.128 → 2.056", "Ga1–O9 1.815 → 1.871"], "columns": "atom | place at x = 0, in Å from the defect's middle | move to x = 1, in Å | moments at x = 0 and 1, in μB | Bader charges likewise", "nearest_atoms": ["O1 | -0.50 -0.53 0.77 | -0.26 0.30 0.09 | 0.00 0.60 | -0.67 -0.94", "Zr1 | 0.50 0.53 -0.77 | -0.05 -0.06 0.08 | 0.00 0.00 | 2.73 2.72", "O2 | 0.67 -1.29 0.33 | 0.20 -0.01 -0.06 | 0.00 0.25 | -0.79 -1.20", "O3 | 0.17 2.17 0.38 | 0.02 0.04 -0.01 | 0.00 0.00 | -1.34 -1.34", "Ga1 | 0.67 -1.00 2.37 | -0.11 -0.01 -0.24 | 0.00 0.00 | 2.02 2.02", "O4 | 2.53 0.53 -0.48 | 0.00 0.02 -0.04 | 0.00 0.00 | -1.35 -1.35", "O5 | -1.48 0.54 -1.54 | -0.01 0.01 -0.03 | 0.00 0.00 | -1.37 -1.36", "O6 | 0.66 2.05 -2.26 | -0.01 0.01 0.01 | 0.00 0.00 | -1.37 -1.37", "O7 | 0.66 -1.05 -2.29 | 0.00 0.02 -0.02 | 0.00 0.00 | -1.37 -1.37", "O8 | -2.42 0.55 1.58 | -0.22 0.04 0.06 | 0.00 0.12 | -1.32 -1.27", "Ga2 | 0.57 -2.72 -0.98 | 0.05 0.02 0.05 | 0.00 0.00 | 2.05 2.05", "O9 | 1.59 -2.56 2.47 | -0.03 0.01 0.03 | 0.00 0.00 | -1.32 -1.33", "O10 | 2.48 -2.57 -0.57 | 0.10 -0.09 -0.12 | 0.00 0.02 | -1.33 -1.33"]}, "curves_in_HSE06": {"columns": "x | Q in u½Å | the cell's energy in eV above its own minimum, of Zr_Ga–O_i(+1) | of Zr_Ga–O_i(0). Brackets mark a point that the curve leaves out, as one charge's electrons are changing their state there or before it, and a dash one that wasn't obtained.", "points": ["-0.55 | -2.10 | 2.661 | (4.660)", "-0.43 | -1.65 | 1.448 | (3.452)", "-0.31 | -1.17 | 0.633 | (2.641)", "-0.20 | -0.76 | 0.241 | (2.253)", "0.00 | 0.00 | 0.000 | (2.015)", "0.25 | 0.96 | 0.248 | 1.954", "0.50 | 1.91 | 0.791 | 0.762", "0.75 | 2.87 | 1.433 | 0.164", "1.00 | 3.82 | 2.094 | 0.000", "1.22 | 4.68 | 2.679 | 0.100", "1.56 | 5.96 | 3.565 | 0.542", "1.94 | 7.43 | (4.679) | 1.401", "2.30 | 8.81 | – | 2.650"]}, "host_crystal": {"primitive_cell_Å": ["0.0000 3.0398 0.0000", "-1.3888 0.0000 5.6410", "6.1283 -1.5199 0.0022"], "supercell_matrix": [[-2, -2, -1], [-4, 1, 0], [1, -1, -2]], "nearest_image_Å": 12.6, "means_over_directions_in_r²SCAN": {"optical_permittivity": 3.78, "static_permittivity": 11.0, "mean_longitudinal_optical_phonon_meV": 80}, "masses_of_one_band_and_valley_in_HSE06": {"electron": {"density_of_states": 0.27, "harmonic_mean": 0.27}, "hole": {"density_of_states": 3.7, "harmonic_mean": 3.6}}}, "notes_on_the_results": {"notes_with_values_in_HSE06_unless_they_name_another_method": ["At the other charge's structure Zr_Ga–O_i(+1) has a lower electronic state than the one whose values are given: by 0.08 eV in HSE06 (net spin 0 μB), 0.22 eV in DD-r²SCAN (net spin 0 μB) and 0.19 eV in HISS (net spin 0 μB).", "Zr_Ga–O_i(0) is never the lowest charge (a negative U), by at least 0.20 eV: +1 and -1 are equal at 2.43 eV from the valence band's edge."]}, "run_times": ["HSE06 relaxation and search for lower electronic states in our DFT code, 3 runs (171 atoms): 25 to 34 s each on one H100.", "HSE06 in our DFT code: both charges' relaxations, the points of both curves, and the searches for lower electronic states (171 atoms): 204 s on one H100.", "HSE06 relaxation of the perfect supercell, and band edges in the primitive cell, in our DFT code (170 atoms): 19 s on one H200.", "HSE06 electron–phonon couplings with the band edges in our DFT code (171 atoms): 110 s on one H100.", "DD-r²SCAN in our DFT code: both charges' relaxations, the points of both curves, and the searches for lower electronic states (171 atoms): 304 s on one H100.", "DD-r²SCAN relaxation of the perfect supercell, and band edges in the primitive cell, in our DFT code (170 atoms): 17 s on one H200.", "HISS in our DFT code: both charges' relaxations, the points of both curves, and the searches for lower electronic states (171 atoms): 307 s on one H100.", "HISS relaxation of the perfect supercell, and band edges in the primitive cell, in our DFT code (170 atoms): 51 s on one H200.", "r²SCAN in our DFT code: both charges' relaxations, the points of both curves, and the searches for lower electronic states (171 atoms): 1,068 s on 32 vCPUs (Intel Xeon 6975P-C).", "r²SCAN relaxation of the perfect supercell, and band edges in the primitive cell, in our DFT code (170 atoms): 20 s on 32 vCPUs (AMD EPYC)."]}